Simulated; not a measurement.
{"title": "First ligand exchange, on α-cristobalite SiO₂(101) with 4.9 single silanols per nm²: Si(NCO)₄ binds at O–H and loses NCO as HNCO, helped by one MeNH₂ from the gas, which passes the proton on", "sort": "first ligand exchange", "process": "Steps of this sort occur in a precursor's half-cycle of atomic layer deposition. These molecules and this surface are one of many combinations that were calculated for comparison, and need not be a working process.", "equation": "O–H* + Si(NCO)₄ + MeNH₂ → O–Si(NCO)₃* + HNCO + MeNH₂", "notation": "A star marks what is bound to the surface. NCO is isocyanato. Energies from the gas include the helping molecule's own adsorption.", "surface": "α-cristobalite SiO₂(101) with 4.9 single silanols per nm²", "molecules": ["Si(NCO)₄, tetrakis(isocyanato)silane", "MeNH₂, methylamine", "HNCO, isocyanic acid"], "series": [{"series": "on α-cristobalite SiO₂(101) with 4.9 single silanols per nm²: SiL₄ binds at O–H and loses L as HL, helped by one MeNH₂ from the gas, which passes the proton on", "what_changes": "the ligand L", "here": "NCO"}, {"series": "on α-cristobalite SiO₂(101) with 4.9 single silanols per nm²: Si(NCO)₄ binds at O–H and loses NCO as HNCO, with or without a helper, whose own adsorption counts in energies from the gas", "what_changes": "the helping molecule", "here": "one MeNH₂ from the gas, which passes the proton on"}], "method": {"slab": "The slab was cut from the bulk crystal, with two sheets of tetrahedra. Its lowest layers are held at the bulk's places, and their cut bonds are capped with H. Its top was annealed with the learned potential PET-MAD-S 1.6, and r²SCAN+rVV10 then chose among several forms. The cell has r²SCAN+rVV10's own lattice constants. For this record DFT relaxed all but the 40 held atoms of the slab's 112 (Si₃₂H₁₆O₆₄), in a periodic cell of 12.86 by 12.86 Å at 99° (1.63 nm²) that is 27.5 Å high. Any DFT that went into making the slab beforehand, as for its lattice constants, was done in our DFT code, another plane-wave PAW code.", "dft": "Plane-wave PAW DFT in VASP 6.6.1, with a cutoff of 500 eV, the Γ point alone, Gaussian smearing of 0.01 eV and a dipole correction. Each gas is one molecule in a box, at the same cutoff. The PAW datasets are VASP's C_GW_new, H_GW, N_GW_new, O_GW_new and Si, whose projectors are applied in real space on slabs. Structures were converged on r²SCAN+rVV10's own forces, to 0.03 eV/Å unless a doubt says otherwise, by our optimiser, in which a learned potential only chooses the next point. Each energy is then a single point from a fresh start, with its total moment held at a whole number. Where a closed shell on a slab had orbitals that polarise easily, or a narrow gap, a start with opposed moments was tried too, and a triplet if that won, if the gap was narrow or, in r²SCAN+rVV10, if one atom had filled and empty levels close together. A molecule with a small gap was tried at other total moments. Other methods began from r²SCAN+rVV10's moments, and on a slab kept an open shell's total. The lowest state is given, and that search can miss a lower one. The values in HSE06-D3(BJ), rev-vdW-DF2 and RPBE are such single points on r²SCAN+rVV10's structures, and not those methods' own minima or saddles. RPBE has no dispersion term, so can put a state that dispersion binds, as it does a large adsorbed molecule, far too high. Short launches in RPBE start each run, seed its spins, and print the charges of r²SCAN+rVV10's orbitals, which they then hold still. Their energies and forces, of which VASP can warn, aren't used.", "search": "Paths were searched with the potential PET-MAD (PET-MAD-S 1.6, learned from r²SCAN without spin), with D3(BJ) added. From 4 choices of reacting atoms it relaxed 224 poses with the bonds half made, tried to climb from 32 of them to saddles, and drove the bonds from 20 other starts, and found 13 paths, repeats included. A second learned potential made 184 further searches for saddles and relaxed 200 poses of the adsorbed gas. The path that is given began as the second potential's proposal. 6 of the lowest paths were then tried in DFT. The record gives one that runs downhill from the gas if there is one, and otherwise the lowest, preferring those without side reactions. Each saddle has a negative curvature in DFT, and was followed down on both sides. A lower path, or another reaction altogether, may exist. Any barrier between the gas and the path's start wasn't searched for in DFT.", "zero_point_terms": "They are harmonic, from the vibrations of 16 atoms at and around the reacting bonds, with all the others held. Each is for r²SCAN+rVV10's own states, and needn't suit a method whose value is between others. None is given for a value whose free molecule isn't wholly among those atoms. DFT's are from central differences of 0.03 Å, which soften the turning of an X–H, so that a free H₂'s or HF's reads up to about 200i cm⁻¹. "}, "known_errors": ["This sort of step missed our check against measurements. Against 4 measured apparent activation energies, of silanes with silica's OH and of water with Al–CH₃, with zero-point terms added, r²SCAN+rVV10 was off by 0.27 eV on average (31% of their mean size), and too low in 2. On the same structures the error was 0.26 eV (30%) in HSE06-D3(BJ), 0.28 eV (33%) in rev-vdW-DF2, 0.48 eV (56%) in RPBE. Of 5 differences over 0.3 eV between those cases, r²SCAN+rVV10 had the right sign in 3, and was off by 0.45 eV (55%) on average. One reference was measured in supercritical CO₂, and one is our slope through two measured rates. No barrier of a metal precursor, or on a nitride, was checked. As a rough test of energies, one molecule's ligand exchanges in r²SCAN+rVV10 released this share of a whole cycle's measured heat, which includes the film's condensation: 72% for Al₂O₃. These checks, and any counts of repeated searches, are from calculations in our DFT code, another code. On our DFT code's structures for 81 cases, VASP's barriers and energies differed from that code's by a mean 0.016 eV in r²SCAN+rVV10 (1.4% of their mean size), by 0.009 eV or less in HSE06-D3(BJ) and RPBE (under 1%), and by 0.031 eV in rev-vdW-DF2 (3%). In the 38 quickest of 64 cases that were repeated whole, r²SCAN+rVV10's values differed by a median 0.013 eV (1%). But three of those searches ended with another path or site, and had values up to fourfold, or 1.5 eV, apart.", "In 97 random steps of this kind, searched with one potential, a second search with twice the tries found a path more than 0.1 eV lower, or one with no barrier, in 16, where barriers averaged 0.9 eV. Three slower ones hadn't ended, and neither search can find a mechanism that wasn't among its routes.", "In our DFT code, a finer k-mesh moved barriers and reaction energies by under 0.01 eV on average (under 1%), and by 0.17 eV at most.", "Energies are electronic ones, extrapolated to no smearing, with no zero-point, thermal or entropy terms and no spin–orbit coupling. They hold for this slab and coverage, and the slab's size wasn't varied for this case."], "doubts": ["Some of these results are doubtful; see the notes after them."], "reacting_bonds": {"site_and_mechanism": "at an OH bonded to one Si, with that group's own hydrogen, with MeNH₂ passing the proton on", "bonds_to_form": ["H109–N127", "H131–N116", "Si113–O105"], "bonds_to_break": ["N127–H131", "O105–H109", "Si113–N116"]}, "outcome": "Three saddles were found on the path. The path's largest rise is from intermediate 3 to the products apart.", "values": [{"quantity": "barrier", "definition": "The energy of saddle 3 less that of intermediate 3. It's the path's largest rise from a minimum to a later saddle. In RPBE, another of the path's saddles or minima gives a larger value, which is the one given.", "eV": {"r²SCAN+rVV10": 0.59, "HSE06-D3(BJ)": 0.59, "rev-vdW-DF2": 0.59, "RPBE": 0.64}, "agreement": "The slab's 3 methods with dispersion span 0.00 eV, or 0% of r²SCAN+rVV10's value.", "zero_point_term_to_add_eV": {"r²SCAN+rVV10": -0.1}}, {"quantity": "saddle's energy from the gas", "definition": "The energy of saddle 1 less that of the reactants apart. It's negative where the saddle lies below the gas's level.", "eV": {"r²SCAN+rVV10": -1.36, "HSE06-D3(BJ)": -1.29, "rev-vdW-DF2": -1.21, "RPBE": 0.59}, "agreement": "The slab's 3 methods with dispersion agree on the sign, and span 0.15 eV, or 11% of r²SCAN+rVV10's value. RPBE, without dispersion, has the opposite sign to r²SCAN+rVV10."}, {"quantity": "reverse barrier", "definition": "The energy of saddle 1 less that of intermediate 3. It's the largest such rise on the way back from the path's end.", "eV": {"r²SCAN+rVV10": 0.74, "HSE06-D3(BJ)": 0.82, "rev-vdW-DF2": 0.68, "RPBE": 1.01}, "agreement": "The slab's 3 methods with dispersion span 0.14 eV, or 19% of r²SCAN+rVV10's value.", "zero_point_term_to_add_eV": {"r²SCAN+rVV10": 0.0}}, {"quantity": "largest rise", "definition": "Each method's own largest rise from one state to a later one, between the reactants and the products, among the states that it calculated. In r²SCAN+rVV10 it's from intermediate 3 to the products apart.", "eV": {"r²SCAN+rVV10": 1.48, "HSE06-D3(BJ)": 1.38, "rev-vdW-DF2": 1.34, "RPBE": 0.64}, "agreement": "The slab's 3 methods with dispersion span 0.14 eV, or 9% of r²SCAN+rVV10's value."}, {"quantity": "adsorption energy", "definition": "The energy of the adsorbed complex less that of the reactants apart. It's negative where the gas binds, before it reacts. Only places near the reacting sites were searched.", "eV": {"r²SCAN+rVV10": -1.77, "HSE06-D3(BJ)": -1.82, "rev-vdW-DF2": -1.59, "RPBE": -0.05}, "agreement": "The slab's 3 methods with dispersion agree on the sign, and span 0.23 eV, or 13% of r²SCAN+rVV10's value. RPBE, without dispersion, has the same sign as r²SCAN+rVV10."}, {"quantity": "reaction energy", "definition": "The energy of the products apart less that of the reactants apart. It's negative where the step releases energy. The surface after was relaxed from this path's end, and may not be in its lowest form.", "eV": {"r²SCAN+rVV10": -0.62, "HSE06-D3(BJ)": -0.73, "rev-vdW-DF2": -0.54, "RPBE": -0.17}, "agreement": "The slab's 3 methods with dispersion agree on the sign, and span 0.19 eV, or 31% of r²SCAN+rVV10's value. RPBE, without dispersion, has the same sign as r²SCAN+rVV10."}, {"quantity": "reaction energy to the lowest product found", "definition": "The same equation's energy, to the lowest product of a separate search over sites and conformers, which a learned potential proposed and DFT relaxed. No path to that product was calculated. This case's series take this value. Its route or site, before it relaxed: at an OH bonded to one Si, with that group's own hydrogen, with MeNH₂ passing the proton on. It's the lower of the two in r²SCAN+rVV10, but in RPBE the product of the plain reaction energy lies lower.", "eV": {"r²SCAN+rVV10": -0.88, "HSE06-D3(BJ)": -0.96, "rev-vdW-DF2": -0.76, "RPBE": -0.14}, "agreement": "The slab's 3 methods with dispersion agree on the sign, and span 0.20 eV, or 23% of r²SCAN+rVV10's value. RPBE, without dispersion, has the same sign as r²SCAN+rVV10."}, {"quantity": "reaction energy before anything leaves", "definition": "The energy of the path's end less that of the reactants apart.", "eV": {"r²SCAN+rVV10": -1.53, "HSE06-D3(BJ)": -1.53, "rev-vdW-DF2": -1.31, "RPBE": -0.05}, "agreement": "The slab's 3 methods with dispersion agree on the sign, and span 0.22 eV, or 14% of r²SCAN+rVV10's value. RPBE, without dispersion, has the same sign as r²SCAN+rVV10."}, {"quantity": "desorption energy of what leaves", "definition": "The energy of the products apart less that of the path's end. It includes the surface's relaxation afterwards, and no barrier to it was searched for.", "eV": {"r²SCAN+rVV10": 0.91, "HSE06-D3(BJ)": 0.81, "rev-vdW-DF2": 0.77, "RPBE": -0.12}, "agreement": "The slab's 3 methods with dispersion agree on the sign, and span 0.14 eV, or 15% of r²SCAN+rVV10's value. RPBE, without dispersion, has the opposite sign to r²SCAN+rVV10."}], "rate_constants": {"about": "log₁₀ of rates in s⁻¹ over one saddle at one site, by harmonic transition-state theory. Each takes its method's energies, and r²SCAN+rVV10's quantum vibrations of the atoms that the zero-point terms cover, with those under 50 cm⁻¹ raised to that. The spread is that of the methods with dispersion. It isn't the whole error, since tunnelling, other paths, anharmonic motion and the other atoms' entropy are left out. None is given where a barrier is too low for the theory, or from a molecule that the method binds by under 3kT. They haven't been checked against measurements, and aren't rates of growth or etching.", "tables": [{"of": "From intermediate 3 over saddle 3. In RPBE another saddle or minimum gives a larger rise, so there the step is probably slower. The products lie above this saddle, so the whole step can be far slower.", "rates": [{"celsius": 100, "log10_per_second": {"r²SCAN+rVV10": 6.5, "HSE06-D3(BJ)": 6.5, "rev-vdW-DF2": 6.5, "RPBE": 9.8}, "spread_in_decades": 0.0}, {"celsius": 200, "log10_per_second": {"r²SCAN+rVV10": 8.1, "HSE06-D3(BJ)": 8.1, "rev-vdW-DF2": 8.1, "RPBE": 10.7}, "spread_in_decades": 0.0}, {"celsius": 300, "log10_per_second": {"r²SCAN+rVV10": 9.2, "HSE06-D3(BJ)": 9.2, "rev-vdW-DF2": 9.1, "RPBE": 11.3}, "spread_in_decades": 0.1}, {"celsius": 400, "log10_per_second": {"r²SCAN+rVV10": 9.9, "HSE06-D3(BJ)": 9.9, "rev-vdW-DF2": 9.9, "RPBE": 11.7}, "spread_in_decades": 0.0}]}, {"of": "Backwards from intermediate 3 over saddle 1. The molecule can desorb instead, so this doesn't rank gases by how readily they react.", "rates": [{"celsius": 100, "log10_per_second": {"r²SCAN+rVV10": 1.2, "HSE06-D3(BJ)": 0.1, "rev-vdW-DF2": 2.1, "RPBE": -2.4}, "spread_in_decades": 2.0}, {"celsius": 200, "log10_per_second": {"r²SCAN+rVV10": 3.3, "HSE06-D3(BJ)": 2.4, "rev-vdW-DF2": 4.0, "RPBE": null}, "spread_in_decades": 1.6}, {"celsius": 300, "log10_per_second": {"r²SCAN+rVV10": 4.6, "HSE06-D3(BJ)": 3.9, "rev-vdW-DF2": 5.2, "RPBE": null}, "spread_in_decades": 1.3}, {"celsius": 400, "log10_per_second": {"r²SCAN+rVV10": 5.6, "HSE06-D3(BJ)": 5.0, "rev-vdW-DF2": 6.1, "RPBE": null}, "spread_in_decades": 1.1}]}]}, "notes": ["Where two minima follow each other on the path, the saddle between them wasn't located. They can differ in conformation or in bonding.", "HSE06-D3(BJ)'s exact exchange is on VASP's coarser grid (PRECFOCK = Fast). "], "states": {"about": "All of these are r²SCAN+rVV10's, unless a key names another method. An atom's number is its place in the cell, and a bonded neighbour is any atom within about 1.3 times the sum of the covalent radii, which at a saddle can be a mere contact. Energies count from the surface before the step, with any arriving gas far away. An imaginary wavenumber is from DFT's curvature along a direction that the optimiser's model gave, so its size is roughly a lower limit. Stiff vibrations are the harmonic ones above 1300 cm⁻¹, of the atoms around the reacting bonds alone. A slab's gap and edges are those of the whole thin slab at its k-points, surface states and underside included, so they aren't the material's own. Where a molecule has no bound empty level, its LUMO is a state of its box. The dipole is the whole cell's, and is positive where its positive end is on top. Bader's charges are from VASP's smooth valence density, in basins that critic2 found, and in tests lay up to 0.23 e from those of our DFT code (about 6% of Si's, and 10% of H's). ", "in_order": [{"state": "the surface before the step", "is": "a minimum", "lengths_Å": {"O105–H109": 0.96}, "stiff_vibrations_per_cm": [3773], "bonded_neighbours_Å": {"O105": "H109 0.96, Si81 1.63", "H109": "O105 0.96"}, "bader_charges_e": {"O105": -1.49, "H109": 0.69}, "gap_eV": {"r²SCAN+rVV10": 6.71, "HSE06-D3(BJ)": 7.75}, "band_edges_from_the_vacuum_eV": {"r²SCAN+rVV10": {"highest_filled": -8.31, "lowest_empty": -1.6}, "HSE06-D3(BJ)": {"highest_filled": -9.2, "lowest_empty": -1.44}}, "dipole_e_Å": -0.1}, {"state": "the first arriving gas", "is": "a molecule of SiC₄N₄O₄", "lengths_Å": {"Si113–N116": 1.69}, "stiff_vibrations_per_cm": [1520, 1523, 1556, 2267], "bonded_neighbours_Å": {"N116": "C115 1.20, Si113 1.69"}, "bader_charges_e": {"Si113": 3.19, "N116": -1.76}, "homo_lumo_gap_eV": {"r²SCAN+rVV10": 6.77, "HSE06-D3(BJ)": 7.72}}, {"state": "the second arriving gas", "is": "a molecule of CH₅N", "lengths_Å": {"N127–H131": 1.01}, "bonded_neighbours_Å": {"N127": "H132 1.01, H131 1.01, C126 1.46", "H131": "N127 1.01"}, "bader_charges_e": {"N127": -1.16, "H131": 0.39}, "homo_lumo_gap_eV": {"r²SCAN+rVV10": 5.5, "HSE06-D3(BJ)": 6.0}}, {"state": "the adsorbed complex", "is": "a minimum off the path, the lowest that was found with the gas whole, which may lie at another site", "energy_eV": -1.77, "lengths_Å": {"H131–N116": 6.7, "N127–H131": 1.02, "Si113–N116": 1.68, "N127–H110": 1.58, "O120–H104": 1.9}, "bonded_neighbours_Å": {"H104": "O100 0.97", "H110": "O106 1.04", "N116": "C115 1.20, Si113 1.68", "O120": "C121 1.17", "N127": "H131 1.02, H132 1.02, C126 1.47", "H131": "N127 1.02"}, "bader_charges_e": {"H104": 0.69, "H110": 0.66, "Si113": 3.19, "N116": -1.77, "O120": -1.17, "N127": -1.22, "H131": 0.42, "sum over the atoms from the gas": 0.12}, "gap_eV": {"r²SCAN+rVV10": 5.25, "HSE06-D3(BJ)": 6.31}, "dipole_e_Å": 0.47}, {"state": "the path's start", "is": "a minimum", "energy_eV": -1.67, "lengths_Å": {"H109–N127": 1.48, "H131–N116": 4.97, "Si113–O105": 3.84, "N127–H131": 1.02, "O105–H109": 1.07, "Si113–N116": 1.69}}, {"state": "saddle 1", "is": "a saddle", "energy_eV": -1.36, "lengths_Å": {"H109–N127": 1.1, "H131–N116": 4.24, "Si113–O105": 2.39, "N127–H131": 1.03, "O105–H109": 1.49, "Si113–N116": 1.72}, "angles_deg": {"H131–N127–H109": 106, "O105–H109–N127": 177, "N127–H131–N116": 50, "Si113–N116–H131": 95, "H109–O105–Si113": 103, "N116–Si113–O105": 78}, "bonded_neighbours_Å": {"O105": "Si81 1.59", "H109": "N127 1.10", "N116": "C115 1.20, Si113 1.72", "N127": "H132 1.02, H131 1.03, H109 1.10, C126 1.48", "H131": "N127 1.03"}, "bader_charges_e": {"O105": -1.53, "H109": 0.58, "Si113": 3.16, "N116": -1.69, "N127": -1.33, "H131": 0.58}, "gap_eV": {"r²SCAN+rVV10": 5.62, "HSE06-D3(BJ)": 6.58}, "dipole_e_Å": -0.04}, {"state": "intermediate 1", "is": "a minimum", "energy_eV": -1.58, "lengths_Å": {"H109–N127": 1.05, "H131–N116": 3.82, "Si113–O105": 1.82, "N127–H131": 1.04, "O105–H109": 1.77, "Si113–N116": 1.76}}, {"state": "intermediate 2", "is": "a minimum", "energy_eV": -1.83, "lengths_Å": {"H109–N127": 1.03, "H131–N116": 2.03, "Si113–O105": 1.65, "N127–H131": 1.03, "O105–H109": 4.41, "Si113–N116": 2.01}, "bonded_neighbours_Å": {"O105": "Si81 1.61, Si113 1.65", "H109": "N127 1.03", "N116": "C115 1.19, Si113 2.01", "N127": "H131 1.03, H109 1.03, H132 1.04, C126 1.48", "H131": "N127 1.03"}, "bader_charges_e": {"O105": -1.62, "H109": 0.55, "Si113": 3.19, "N116": -1.55, "N127": -1.27, "H131": 0.53}, "gap_eV": {"r²SCAN+rVV10": 5.27, "HSE06-D3(BJ)": 6.16}, "dipole_e_Å": -0.11}, {"state": "saddle 2", "is": "a saddle", "energy_eV": -1.81, "lengths_Å": {"H109–N127": 1.03, "H131–N116": 1.89, "Si113–O105": 1.64, "N127–H131": 1.04, "O105–H109": 4.48, "Si113–N116": 2.26}, "angles_deg": {"H131–N127–H109": 111, "O105–H109–N127": 75, "N127–H131–N116": 152, "Si113–N116–H131": 125, "H109–O105–Si113": 91, "N116–Si113–O105": 82}, "bonded_neighbours_Å": {"O105": "Si81 1.61, Si113 1.64", "H109": "N127 1.03", "N116": "C115 1.19, Si113 2.26", "N127": "H109 1.03, H132 1.04, H131 1.04, C126 1.48", "H131": "N127 1.04"}, "bader_charges_e": {"O105": -1.62, "H109": 0.56, "Si113": 3.18, "N116": -1.48, "N127": -1.29, "H131": 0.53}, "gap_eV": {"r²SCAN+rVV10": 5.43, "HSE06-D3(BJ)": 6.31}, "dipole_e_Å": -0.05}, {"state": "intermediate 3", "is": "a minimum", "energy_eV": -2.1, "lengths_Å": {"H109–N127": 1.03, "H131–N116": 1.6, "Si113–O105": 1.62, "N127–H131": 1.09, "O105–H109": 4.77, "Si113–N116": 3.7}, "bonded_neighbours_Å": {"O105": "Si113 1.62, Si81 1.63", "H109": "N127 1.03", "Si113": "O105 1.62, N125 1.67, N119 1.70, N122 1.71", "N116": "C115 1.19", "N127": "H132 1.02, H109 1.03, H131 1.09, C126 1.48", "H131": "N127 1.09"}, "bader_charges_e": {"O105": -1.61, "H109": 0.53, "Si113": 3.2, "N116": -1.42, "N127": -1.24, "H131": 0.56}, "gap_eV": {"r²SCAN+rVV10": 4.75, "HSE06-D3(BJ)": 5.61}, "dipole_e_Å": -0.11}, {"state": "intermediate 4", "is": "a minimum", "energy_eV": -2.06, "lengths_Å": {"H109–N127": 1.03, "H131–N116": 1.61, "Si113–O105": 1.61, "N127–H131": 1.09, "O105–H109": 4.89, "Si113–N116": 4.63}}, {"state": "saddle 3", "is": "a saddle", "energy_eV": -1.51, "lengths_Å": {"H109–N127": 1.02, "H131–N116": 1.01, "Si113–O105": 1.61, "N127–H131": 2.64, "O105–H109": 3.51, "Si113–N116": 4.94}, "angles_deg": {"H131–N127–H109": 143, "O105–H109–N127": 119, "N127–H131–N116": 118, "Si113–N116–H131": 75, "H109–O105–Si113": 76, "N116–Si113–O105": 83}, "bonded_neighbours_Å": {"O105": "Si113 1.61, Si81 1.63", "H109": "N127 1.02", "Si113": "O105 1.61, N119 1.68, N125 1.69, N122 1.70", "N116": "H131 1.01, C115 1.20", "N127": "H132 1.02, H109 1.02, C126 1.47", "H131": "N116 1.01"}, "bader_charges_e": {"O105": -1.62, "H109": 0.42, "Si113": 3.2, "N116": -1.42, "N127": -1.21, "H131": 0.56}, "gap_eV": {"r²SCAN+rVV10": 4.71, "HSE06-D3(BJ)": 5.65}, "dipole_e_Å": 0.12}, {"state": "the path's end", "is": "a minimum", "energy_eV": -1.53, "lengths_Å": {"H109–N127": 1.02, "H131–N116": 1.01, "Si113–O105": 1.61, "N127–H131": 3.2, "O105–H109": 3.16, "Si113–N116": 5.1}, "bonded_neighbours_Å": {"O105": "Si113 1.61, Si81 1.63", "H109": "N127 1.02", "Si113": "O105 1.61, N119 1.68, N125 1.69, N122 1.70", "N116": "H131 1.01, C115 1.20", "N127": "H132 1.02, H109 1.02, C126 1.47", "H131": "N116 1.01"}, "bader_charges_e": {"O105": -1.61, "H109": 0.43, "Si113": 3.2, "N116": -1.41, "N127": -1.21, "H131": 0.55}, "gap_eV": {"r²SCAN+rVV10": 4.7, "HSE06-D3(BJ)": 5.66}, "dipole_e_Å": 0.21}, {"state": "the surface after the step", "is": "a minimum", "lengths_Å": {"Si113–O105": 1.61}, "stiff_vibrations_per_cm": [1497, 1508, 1543], "bonded_neighbours_Å": {"O105": "Si113 1.61, Si81 1.63", "Si113": "O105 1.61, N119 1.68, N125 1.68, N122 1.70"}, "bader_charges_e": {"O105": -1.62, "Si113": 3.2}, "gap_eV": {"r²SCAN+rVV10": 6.48, "HSE06-D3(BJ)": 7.34}, "band_edges_from_the_vacuum_eV": {"r²SCAN+rVV10": {"highest_filled": -8.07, "lowest_empty": -1.59}, "HSE06-D3(BJ)": {"highest_filled": -8.81, "lowest_empty": -1.47}}, "dipole_e_Å": -0.04}, {"state": "the first leaving gas", "is": "a molecule of CHNO", "lengths_Å": {"H131–N116": 1.01}, "stiff_vibrations_per_cm": [2185, 3651], "bonded_neighbours_Å": {"N116": "H131 1.01, C115 1.21", "H131": "N116 1.01"}, "bader_charges_e": {"N116": -1.44, "H131": 0.53}, "homo_lumo_gap_eV": {"r²SCAN+rVV10": 6.99, "HSE06-D3(BJ)": 7.8}}, {"state": "the second leaving gas", "is": "a molecule of CH₅N", "lengths_Å": {"H109–N127": 1.01}, "bonded_neighbours_Å": {"H109": "N127 1.01", "N127": "H109 1.01, H132 1.01, C126 1.46"}, "bader_charges_e": {"H109": 0.4, "N127": -1.18}, "homo_lumo_gap_eV": {"r²SCAN+rVV10": 5.48, "HSE06-D3(BJ)": 5.99}}]}, "structures": {"about": "Positions in Å of the reacting groups and the atoms that hold them, with the vacuum along +z. The slab is periodic in its plane, so two bonded atoms may be printed a cell apart. The minima and saddles are r²SCAN+rVV10's."}, "notes_on_the_results": {"doubts": ["At saddle 3 none of the step's own bonds is clearly forming or breaking: each is either well beyond a bond's length or little changed by the unstable mode, in which H131 moves most. So it's either a very loose saddle or that of another motion on the way, such as a group's turning. Values that rest on it are this path's, and a better path may lie lower.", "The barrier counts from intermediate 3, in which a bond has already changed, and which lies 0.33 eV below the whole adsorbed gas."]}, "run_times": ["search for the step's paths with the learned potential PET-MAD and D3(BJ) (132 atoms): 11,407 s on 16 vCPUs (AMD EPYC).", "first guesses at the step's saddles with the learned potential PET-MAD and D3(BJ) (132 atoms): 555 s on 16 vCPUs (AMD EPYC).", "searches for saddles and their ends with a learned potential, and not DFT, 3 runs (132 atoms): 57 to 717 s each on one shared H100.", "relaxations with a learned potential, and not DFT, 2 runs (121 to 132 atoms): 61 to 88 s each on one shared H100.", "checks of the proposed structures with the learned potential PET-MAD and D3(BJ), 2 runs (132 atoms): 121 to 379 s each on 8 vCPUs (AMD EPYC, Intel Xeon).", "search for the lowest product with the learned potential PET-MAD and D3(BJ) (132 atoms): 465 s on 16 vCPUs (AMD EPYC).", "single points of a molecule or a capped cluster in HSE06-D3(BJ), ωB97M-V, r²SCAN+rVV10, in a triple-zeta basis, in PySCF, 2 runs (6 to 7 atoms): 33 to 34 s each on 8 vCPUs (AMD EPYC).", "single points of a molecule or a capped cluster in HSE06-D3(BJ), ωB97M-V, r²SCAN+rVV10, in a triple-zeta basis, in PySCF (13 atoms): 111 s on 16 vCPUs (Intel Xeon)."]}